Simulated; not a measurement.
{"formula": "C18H22NiO14", "space_group": "P-1", "property": "magnetic ground state among collinear orders", "method": {"name": "r²SCAN+rVV10", "program": "dft", "known_error": "On insulators without a U in our tests, it told rightly whether a magnet has a net moment or is an antiferromagnet in 124 of 135, missed measured ordered moments by 0.4 μB on average, and gave an order to 9 of 22 that really have none. Its competing phases and elements may have used any of our builds. Put on one zero, their energies agreed within 0.13 meV per atom in nine of ten, but about one magnetic run in fifty ended in another state."}, "notes": ["The moments are spins alone, and a site's is that within a sphere whose radius is about 0.4 of its atom's shortest bond.", "A label such as O5 counts that element's sites, in the structure's order.", "Without a U, the gap in r²SCAN+rVV10 of a compound with moments on an open d shell can be several times too narrow."], "caution": "Some of these results are doubtful; see the notes after them.", "values": {"magnetic_order": "antiferromagnetic", "kind_of_order_is_decided_in_this_method": true, "net_moment_μB_per_formula_unit": 0.0, "site_moments_μB": {"Ni": [1.68, -1.68], "O5": [0.03, -0.03]}, "list_of_orders": [{"order": "the ground state's order (spins opposed in none of the Ni–Ni pairs at 4.86 Å, all at 5.51 Å and none at 18.16 Å)", "energy_meV_per_magnetic_atom": -0.9}, {"order": "spins opposed in none of the Ni–Ni pairs at 4.86 Å, all at 5.51 Å and all at 18.16 Å", "energy_meV_per_magnetic_atom": -0.9}, {"order": "spins opposed in all of the Ni–Ni pairs at 4.86 Å, none at 5.51 Å and all at 18.16 Å", "energy_meV_per_magnetic_atom": -0.9}, {"order": "spins opposed in all of the Ni–Ni pairs at 4.86 Å, none at 5.51 Å and none at 18.16 Å", "energy_meV_per_magnetic_atom": -0.9}, {"order": "parallel spins", "energy_meV_per_magnetic_atom": 0}]}, "structure": {"cell": {"a": 4.856, "b": 5.507, "c": 18.181, "alpha": 98.91, "beta": 94.1, "gamma": 95.91}, "sites": [["Ni", "1a", 0, 0, 0], ["H", "2i", 0.0153, 0.6628, 0.7692], ["H", "2i", 0.1553, 0.6643, 0.8999], ["H", "2i", 0.1987, 0.6308, 0.5149], ["H", "2i", 0.2227, 0.352, 0.9545], ["H", "2i", 0.2729, 0.7781, 0.2499], ["H", "2i", 0.3736, 0.9018, 0.8999], ["H", "2i", 0.3667, 0.2997, 0.6835], ["H", "2i", 0.3643, 0.4056, 0.3343], ["H", "2i", 0.3744, 0.1236, 0.4275], ["H", "2i", 0.4486, 0.2863, 0.015], ["H", "2i", 0.4815, 0.606, 0.189], ["C", "2i", -0.0078, 0.2137, 0.2718], ["C", "2i", -0.0055, 0.7262, 0.432], ["C", "2i", 0.0016, 0.8972, 0.3767], ["C", "2i", 0.1754, 0.784, 0.1342], ["C", "2i", 0.2102, 0.1444, 0.6813], ["C", "2i", 0.2143, -0.0135, 0.7339], ["C", "2i", 0.2027, 0.2516, 0.3296], ["C", "2i", 0.2108, 0.0941, 0.3823], ["C", "2i", 0.3839, 0.7781, 0.1996], ["O", "2i", 0.0471, 0.3577, 0.8702], ["O", "2i", 0.2023, 0.4353, 0.5689], ["O", "2i", 0.2129, 0.7603, 0.4807], ["O", "2i", 0.2572, 0.8125, 0.931], ["O", "2i", 0.2402, 0.9291, 0.0894], ["O", "2i", 0.256, 0.3193, 0.0062], ["O", "2i", 0.4124, 0.0133, 0.7923]], "relaxed_in": "r²SCAN+rVV10", "starting_structure": "a measured one from the Crystallography Open Database"}, "ground_state": {"method": "r²SCAN+rVV10", "program": "dft", "energy_above_hull_meV_per_atom": 154}, "notes_on_the_results": {"notes": ["By their coarse meshes of k-points, the list's energies can be several meV off.", "The lowest orders that were compared lie within 1 meV per magnetic atom of each other, so in this method the crystal would order only below about 10 K, if at all, unless other pairs of spins couple more strongly.", "Its volume ends 7% smaller than in the measured structure from which it began. The calculation leaves out thermal and zero-point expansion.", "Spins are parallel out to 4.86 Å, and opposed in all of the Ni–Ni pairs at 5.51 Å and in all at 6.96 Å. The spins form alternating (0 1 −1) layers, 5.4 Å apart.", "This is the lowest state found from nine collinear starts. The list's distances and energies, per Ni, are from rougher runs with fewer k-points, on the structure relaxed from parallel spins. With the full k-points, and relaxed only where that promised a gain, this state lies 0.9 meV per Ni below parallel spins. Relaxing this order promised next to no gain, so its structure is the one to which the parallel start relaxed. The list leaves out further states, from 0.0 up.", "Removing the spin costs 2.0 eV with no atom moved, so that wasn't relaxed."]}}